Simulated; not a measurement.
{"what": "Modifying a surface, as before an etch: added HCl, on hydroxylated wurtzite ZnO(0001), with 5.6 bridging OH per nm²", "coverage": "1 HCl molecule in the cell, which is 0.9 per nm², or 1/12 for each (1×1) cell of the unreconstructed face", "series": "The coverage changes, through 1, 2, 4, 6 and 8 in the cell.", "method": "Plane-wave PAW DFT in our DFT code, with a smooth cutoff centred on 570 eV, a Γ-centred 2×2 mesh, a dipole correction, and Gaussian smearing of 0.02 eV, extrapolated to zero. Slabs and gases were relaxed in r²SCAN+rVV10. RPBE, rev-vdW-DF2 and HSE06 are single points on the r²SCAN+rVV10 structures and lattice, and of those only rev-vdW-DF2 has dispersion. The cell keeps the untreated lattice, so a modified layer can be strained. Energies have no zero-point, thermal or spin–orbit terms, and none is a barrier. Each slab's energy had a search for lower electronic states, spin-polarised ones included (a lighter one in HSE06). Each gas is the lowest of a few shapes, in each functional's own lowest spin, which needn't be the measured ground state.", "starting_surface": "Zn₄₈H₁₂O₅₄, over 108.1 Å². The slab was cut from the bulk crystal, with 4 bilayers, of which the lowest 2 are held. It has one OH for every two top Zn, at places that were sought with the learned potential PET-MAD and ranked in r²SCAN+rVV10. Its back has H on half of the O, which fills its bands. The slab is undoped, so the field of the crystal's spontaneous polarisation isn't screened by carriers.", "search": "Basin hopping with short anneals, on the learned potentials PET-MAD-XS and PET-MAD-S (1.6), which have no spin, tried 4,075 structures, with the added atoms on the surface, in its bonds and beneath it. The lowest structures with other added elements were also tried here, first on a learned potential. The surface's own atoms could move, but none was added or lost. A structure didn't count if a molecule had come off (but for a hydride that hydrogen bonds hold), if two like added atoms had bonded, if one lay among the held atoms, or if it stood over 6 Å above the starting top. DFT calculated 16 of them and relaxed 16, with PET-MAD-S choosing the optimiser's steps. The lowest in this cell needn't be the real surface's form, nor one that it can reach.", "known_errors": "This surface's values haven't been checked against measurements. On elemental metals, r²SCAN+rVV10 overbound 14 measured adatoms by a mean 12% of their bonds (0.41 eV), and RPBE erred by 5%. Against nine measured enthalpies of reactions among main-group gases, the bare electronic energies were off by a mean 2% (0.16 eV) in r²SCAN+rVV10, 8% in RPBE, 5% in rev-vdW-DF2 and 2% in HSE06. Against four of tungsten's fluorides, which also lack spin–orbit coupling, r²SCAN+rVV10 overbound by a mean 7% (0.9 eV). Removal energies haven't been checked against measurements, and aren't etch rates. They can jump by several eV between coverages, with how well the hole heals. Of about 1,600 whose remaining atoms another calculation also reached, a fifth were over 10% lower with the rest in its lowest known form. RPBE's removal energies can be far below the others'. In one test each on Si, TiN and HfO₂, relaxing the slabs in RPBE at its own volume raised them by 1, 5 and 19% (up to 0.65 eV), which closed under a fifth of that difference. A second search, twice as hard and from another seed, ended over 0.05 eV a cell above or below the first in 3 of 78 plain overlayers, and in 33 of 76 rebuilt layers. Those 33 differed by a median 3% of the mean reaction energy (0.04 eV), and four by over 10%. On the same structures and one k-point, VASP differed from our DFT code by a mean 0.7% in both 173 reaction energies (0.01 eV) and 100 removal energies (0.03 eV). Lower structures can still have been missed. A rebuilt layer's shift of levels depends on the structure that its search ended in, which all the methods share. In 76 such layers a second search moved it by a mean 22% (0.24 eV) in r²SCAN+rVV10, and by up to 2 eV, with a change of sign. It moved 78 plain overlayers' shifts by a mean 4%, and seven of those by 0.05 to 0.5 eV.", "lowest_structure_in_r²SCAN+rVV10": "Back bonds broken in the cell: 5 (5 of them to the starting surface's bridging OH, NHₓ or F). Added atoms that lie beneath a neighbour, other than H on N, O or a halogen: 0. Still whole: 0 of the 1 HCl. Formed, and still on the surface: 1 H₂O (1 bonded to an atom of the surface).", "reaction_energies_eV (negative is downhill)": [{"reaction": "HCl(g) → HCl(surface, split or whole)", "mean_from_the_starting_surface": {"r²SCAN+rVV10": -2.42, "RPBE": -1.86, "rev-vdW-DF2": -2.25, "HSE06": -2.28}, "methods_on_its_sign": "they agree"}], "taking_off_an_atom": {"about": "The energy to take one atom of the surface into the gas, alone or with ligands from within 5 Å. PET-MAD-S ranked up to 12 unlike atoms that have enough within that reach, mostly with only their own and the nearest others, and DFT relaxed what the easiest of those left behind. That had no further search, so each value is an upper bound on its reaction's energy in this cell. A lone atom was taken from a modified site. Bonds and moves are net changes, since a like atom can drop into the hole. Only these products were tried.", "from_this_surface": [{"leaves_as": "H₂O(g)", "its_unpaired_electrons_in_r²SCAN+rVV10": 0, "energy_eV": {"r²SCAN+rVV10": 1.3, "RPBE": 0.83, "rev-vdW-DF2": 1.22, "HSE06": 1.15}, "methods_on_the_sign": "they agree", "bonds_cut": {"Zn–O": 1, "O–H": 1}, "net_bonds_gained_by_the_rest": {"Zn–O": 3}, "its_ligands": "It had 1 of its 2 ligands, and took 1 from other atoms.", "atoms_tried": 12, "largest_move_of_the_rest_Å": 1.96}]}, "the_modified_layer": {"about": "All in r²SCAN+rVV10, as means over each group. For the surface's own atoms, two numbers are the values before and after the modification. Bonds are judged by distance. A back bond joins two of the starting surface's atoms, other than H and terminal groups, and counts as broken once it's 25% longer or another atom has gone into it. ICOHP (more negative for a stronger covalent bond, and not a bond energy) and the bond order ICOBI come from our DFT code's own, still provisional projection, and compare only between bonds of the same elements. Bader's charges are left out where their basins are in doubt. Löwdin's depend on the projection, and show only trends.", "added_atoms": [{"atoms": "1 Cl, bonded to 3 Zn", "height_over_those_Å": 1.86, "Bader_charge_e": -0.7, "Löwdin_charge_e": -0.65, "Cl–Zn": {"length_Å": 2.617, "range_Å": [2.4, 2.73], "ICOHP_eV": -0.93, "ICOBI": 0.15}}, {"atoms": "1 H, bonded to 1 O", "height_over_those_Å": 0.09, "Bader_charge_e": 0.62, "Löwdin_charge_e": 0.39, "H–O": {"length_Å": 0.985, "ICOHP_eV": -9.07, "ICOBI": 0.72}}], "lowest_and_highest_added_atom_over_the_starting_top_Å": [-0.37, -0.26], "mean_distance_to_the_nearest_like_added_atom_Å": {"H": 11.17, "Cl": 11.17}, "the_surface's_atoms": [{"atoms": "1 O, bonded to 1 H of the added atoms", "rise_Å": 0.6, "Bader_charge_e": [-1.25, -1.27], "change_of_Löwdin_charge_e": 0.2, "back_bonds_an_atom": {"before": 3.0, "kept": 1.0, "broken": 2.0}, "kept_back_bonds": {"to": "Zn", "length_Å": [2.091, 2.01], "ICOHP_eV": [-1.6, -1.82], "ICOBI": [0.215, 0.225]}}, {"atoms": "3 Zn, bonded to 1 Cl of the added atoms", "rise_Å": 0.04, "Bader_charge_e": [1.3, 1.3], "change_of_Löwdin_charge_e": -0.01, "back_bonds_an_atom": {"before": 4.3, "kept": 3.7, "broken": 0.7}, "kept_back_bonds": {"to": "O", "length_Å": [2.004, 2.008], "ICOHP_eV": [-1.9, -1.86], "ICOBI": [0.247, 0.239]}}], "broken_back_bonds_in_the_cell": 5}, "levels_eV": {"about": "The edges are the highest filled and lowest empty levels on the mesh, from the vacuum over the top face. The whole slab's are often states of its untreated back. They are a thin slab's, which may be surface states, and aren't the bulk's ionisation energy or electron affinity.", "edges": {"r²SCAN+rVV10": {"before": {"whole_slab": [-4.23, -2.66]}, "after": {"whole_slab": [-5.55, -3.89]}}, "HSE06": {"before": {"whole_slab": [-5.0, -2.15]}, "after": {"whole_slab": [-6.4, -3.45]}}}, "rise_of_the_vacuum_level_over_the_held_atoms'_potential": {"r²SCAN+rVV10": 1.3, "RPBE": 1.25, "rev-vdW-DF2": 1.23, "HSE06": 1.39}}, "other_structures": {"others_that_r²SCAN+rVV10_relaxed_to_within_0.01_to_0.2_eV_a_cell": 10, "some_with_other_sites_or_bonds (which needn't be the next lowest)": [{"r²SCAN+rVV10_energy_above_this_one_eV_a_cell": 0.01, "added_atoms": "1 Cl bonded to 1 Zn; 1 H bonded to 1 O. Broken bonds of the surface's own: 8. New ones: 5."}]}, "structure": {"about": "Relaxed in r²SCAN+rVV10, in Cartesian Å, and without its 78 deepest atoms.", "cell": [[11.174, 0.0, 0.0], [-5.587, 9.677, 0.0], [0.0, 0.0, 31.0]], "added": ["H -1.15 8.63 13.39", "Cl 2.90 4.43 13.29"], "others": ["H 6.06 2.12 13.96", "H 5.16 9.65 13.64", "H -0.24 3.19 13.62", "H 5.40 6.22 13.61", "H -0.14 6.47 13.53", "H 4.90 0.50 13.45", "O 6.15 1.33 13.42", "O -1.50 9.55 13.31", "O -0.46 7.07 12.85", "O 5.26 9.63 12.69", "O -0.25 3.20 12.66", "O 5.52 6.35 12.66", "Zn 6.26 8.04 11.58", "Zn 6.44 1.61 11.55", "Zn 0.61 1.53 11.54", "Zn 0.85 4.62 11.50", "Zn 3.73 6.27 11.47", "Zn 0.77 7.91 11.41", "Zn 6.42 4.99 11.37", "Zn 3.60 0.03 11.36", "Zn 3.69 9.58 11.36", "Zn -1.84 3.26 11.35", "Zn -1.78 6.55 11.34", "Zn 3.58 3.21 11.33", "O 7.40 3.30 11.00", "O 1.76 9.57 10.97", "O 1.81 6.30 10.92", "O -3.87 9.63 10.89", "O -3.67 6.54 10.86", "O 4.59 1.64 10.80", "O 1.73 3.02 10.75", "O -0.98 4.90 10.71", "O 4.47 7.93 10.68", "O 4.62 4.71 10.64", "O 9.99 1.57 10.63", "O -1.00 8.20 10.60"]}, "beyond_DFT": {"method": "The RPA is exact exchange and the random-phase approximation's correlation on PBEsol's orbitals, in our DFT code, as single points without spin on the r²SCAN+rVV10 structures, and rSE adds renormalised single excitations. The slabs have one shifted k-point, or 2×2 where that needed a large correction, and 10 Å or more of vacuum, and the response a cutoff of 200 eV, with our DFT code's own corrections for the mesh and that cutoff. A 2×2 mesh moved three such energies by at most 2%, and six with large corrections by 1 to 22% (about 0.02 eV at most). 400 eV moved three on Si(100) by about 1%. These values haven't been checked against measurements.", "k_mesh": "1×1", "reaction": "HCl(g) → HCl(surface, split or whole)", "mean_from_the_starting_surface_eV": {"RPA": -2.18, "RPA+rSE": -2.08}}, "run_times": ["r²SCAN+rVV10 relaxation of the starting surface in our DFT code, with other functionals' single points (114 atoms): 723 s on 16 vCPUs (AMD EPYC).", "r²SCAN+rVV10 relaxations of a gas in our DFT code, with other functionals' single points, 2 runs (2 to 3 atoms): 291 to 800 s each on 8 vCPUs (AMD EPYC).", "r²SCAN+rVV10 relaxations with the treatment undone, in our DFT code (114 atoms): 96 s on 16 vCPUs (AMD EPYC).", "HSE06 single points in our DFT code, from r²SCAN+rVV10's states, 2 runs (114 to 116 atoms): 49 to 77 s each on one H200.", "basin hopping on the learned potentials PET-MAD-XS and PET-MAD-S (1.6), 2 runs (116 atoms): 1,686 to 2,360 s each on 16 vCPUs (AMD EPYC).", "r²SCAN+rVV10 relaxations of a coverage's candidates in our DFT code, with other functionals' single points (116 atoms): 3,969 s on 16 vCPUs (Intel Xeon).", "relaxations with a learned potential, and not DFT (116 atoms): 1 s on one shared H100.", "r²SCAN+rVV10 relaxations of the surfaces that products leave behind, in our DFT code, with other functionals' single points, 2 runs (113 atoms): 711 to 928 s each on 16 vCPUs (AMD EPYC).", "the RPA on PBEsol's orbitals, in our DFT code, 2 runs (114 to 116 atoms): 41 to 50 s each on one H200.", "the RPA on PBEsol's orbitals, in our DFT code (2 atoms): 12 s on one H100."]}